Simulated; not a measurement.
{"formula": "KIn2I3", "space_group": "I4/mmm", "property": "spin–orbit splittings at the band edges", "method": {"name": "r²SCAN with spin–orbit coupling", "program": "dft", "known_error": "In our tests on 11 semiconductors with no atom heavier than tellurium, r²SCAN's split-off energies were typically 5% under the measured ones (in Carrier and Wei, arXiv:cond-mat/0403409), while its gaps are usually too narrow, and its spin splittings have had only one test against measurement (Sakano et al., arXiv:1205.3005)."}, "notes": ["The bands, and so the gap, were made self-consistent with spin–orbit coupling, with no atom moved.", "The crystal has an inversion, which with time reversal keeps every level twofold, so no band's spins are split.", "Coordinates of k are in the reciprocal axes of the conventional cell.", "The remaining notes are on the crystal's structure and ground state.", "The gap of a halide in r²SCAN+rVV10 is typically 25 to 35% too narrow, by our tests."], "structure": {"cell": {"a": 4.893, "c": 20.828}, "sites": [["K", "2a", 0, 0, 0], ["In", "4e", 0, 0, 0.3335], ["I", "2b", 0, 0, 0.5], ["I", "4e", 0, 0, 0.167]], "relaxed_in": "r²SCAN+rVV10", "starting_structure": "a calculated one from the Alexandria database"}, "values": {"r²SCAN_gap_without_the_coupling_eV": 1.8, "r²SCAN_gap_with_the_coupling_eV": 1.74, "valence_top_at": "near k = (0.47, 0, 0.97)", "conduction_bottom_at": "zone-boundary point k = (0.5, 0, 0.5)", "valence_spin_splitting_meV": 0, "valence_spin_splitting_coefficient_α_eV_Å": 0, "conduction_spin_splitting_meV": 0, "conduction_spin_splitting_coefficient_α_eV_Å": 0}, "ground_state": {"method": "r²SCAN+rVV10", "program": "dft", "energy_above_hull_meV_per_atom": 44, "magnetic_order": "none"}, "notes_on_the_results": {"notes": ["Without the coupling, neither edge is a threefold level that lies clear of the other bands, so no split-off energy is given."]}, "run_times": {"this_property": ["r²SCAN single point, 2 runs (6 atoms): 12 s (75 k-points) and 21 s (243 k-points) on 4 vCPUs (Intel Xeon).", "r²SCAN single point with band energies, 3 runs (6 atoms, 75 k-points): from 4 s (bands at 22 k-points) to 13 s (bands at 28 k-points) on 4 vCPUs, summing to 23 s.", "r²SCAN+SOC single point with band energies (6 atoms, 75 k-points, with a search for the band edges over many further k-points): 7 s on 16 vCPUs (AMD EPYC).", "Together these used 5.6 vCPU-minutes."]}}